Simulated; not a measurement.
{"formula": "Ni2TeSe", "space_group": "Amm2", "property": "plasma frequency and Fermi velocity", "method": {"name": "r²SCAN", "program": "The DFT code and BoltzTraP2 26.3.1", "known_error": "In our tests on 28 metals, its plasma frequencies missed the measured ones by 13% in the median and were mostly too high, most of all in the magnets Fe and FeSn, at 1.7 and 2.6 times the measured."}, "notes": ["BoltzTraP2 interpolated the bands from 1197 irreducible k-points. The sums over the Fermi surface are at 300 K, without spin–orbit coupling. The plasma frequency is Drude's, unscreened. All electrons are taken to have one mean free path λ, which isn't calculated. Correlations that make electrons heavier are left out."], "values": {"plasma_frequency_eV": 4.0, "rms_fermi_velocity_1e5_m_per_s": 4.65, "resistivity_times_mean_free_path_1e-16_ohm_m2": 15.0, "lowest_plasma_frequency_eV": 2.63, "highest_plasma_frequency_eV": 5.15, "resistivity_times_mean_free_path_along_best_axis_1e-16_ohm_m2": 9.77, "resistivity_times_mean_free_path_along_worst_axis_1e-16_ohm_m2": 29.2}, "structure": {"cell": {"a": 4.45, "b": 4.819, "c": 6.698}, "sites": [["Ni", "2a", 0, 0, 0], ["Ni", "2b", 0.5, 0, 0.2053], ["Te", "2a", 0, 0, 0.3773], ["Se", "2b", 0.5, 0, 0.8497]], "relaxed_in": "r²SCAN", "starting_structure": "a calculated one from the Alexandria database"}, "ground_state": {"method": "r²SCAN", "program": "dft", "energy_above_hull_meV_per_atom": 118, "magnetic_order": "none"}, "notes_on_the_results": {"notes": ["The plasma frequency is 5.15 eV along b, 3.82 along a and 2.63 along c, with a root mean square of 4.00. On their own k-mesh, these sums have 0.51 states per eV and atom at the Fermi level.", "The resistivity times λ is 9.77 × 10⁻¹⁶ Ω m² along b, 15.9 along a and 29.2 along c, with a harmonic mean of 15.0."]}, "run_times": {"this_property": ["r²SCAN single point with band energies, 4 runs (4 atoms, 576 k-points): from 30 s (bands at 197 k-points) to 45 s (bands at 479 k-points) on 4 vCPUs (Intel Xeon), summing to 2.5 min.", "r²SCAN single point with band energies (4 atoms, 576 k-points, bands at 1,197 k-points): 18 s on 16 vCPUs (Intel Xeon).", "BoltzTraP2, band interpolation and Boltzmann transport, 3 runs (4 atoms, 5 bands): from 6 s (197 irreducible k-points) to 10 s (1,197 irreducible k-points) on 4 vCPUs (AMD EPYC), summing to 23 s.", "Together these used 16 vCPU-minutes."]}}